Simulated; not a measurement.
{"material": "amorphous Sb₅₅Sn₇Se₃₈", "nominal_atomic_percent": {"Sb": 55.0, "Se": 38.0, "Sn": 7.0}, "how_its_cells_were_made": "A learned potential (a NEP) cooled 6 melts of about 100 atoms (starting temperature 1200 K) at 0.7 to 2.1 K/ps, under 0.3 GPa, and another, PET-MAD, annealed them. VASP, in r²SCAN+rVV10 without spin, then relaxed each glass's atoms and volume at 0 K. The melts were cooled under a load, which was chosen to bring six trial glasses near their measured densities. So fast a quench leaves more disorder than a real glass has, and the composition may really crystallise or unmix.", "cells": 6, "density": {"method": "The volume that VASP's r²SCAN+rVV10 gave after the learned potential's quench.", "known_error": "It was about 4% under the measured density in 32 chalcogenide glasses and films.", "g_per_cm3": 5.74}, "thermal_conductivity": {"method": "Calculated by the harmonic theory of Allen and Feldman, in r²SCAN+rVV10 without spin, by our plane-wave PAW DFT code. That relaxed each cell's atoms again at its volume, to 0.003 eV/Å, and found its force constants by perturbation theory, at 300 eV and Γ. They were interpolated to 4×4×4 wavevectors. The long-ranged forces of the Born charges are left out in every cell, where the filled and empty levels at that k-point, which may be a defect's, lie within 0.5 eV, and the levels there are smeared by 0.05 eV. A mode's diffusivity sums its couplings to the others by the heat flux, and we gave that sum's delta function a Gaussian's standard deviation of 0.31 to 0.33 meV, which is four spacings of the lower half of the modes. The modes have Bose–Einstein statistics, and the structure is frozen at every temperature. Anharmonicity, the long free paths of sound waves, any electrons' heat and a film's interfaces are left out.", "known_error": "It usually reads low, and it failed its check on changes. For about 35 chalcogenide glasses and films at room temperature, it gave a median of about 0.75 of the measured value, and 0.6 to 1.15 for eight in ten. Most bulk selenides read about 0.7, as did Ge₂Sb₂Te₅, the best-measured film, while one laboratory's films and two Te-rich glasses mostly read high. It followed the changes among bulk Ge–Ga–Se glasses, but among like tellurides it did worse than assuming none. Other temperatures are unchecked, and many such glasses soften or crystallise below 600 K.", "numerical_tests": "In tests on about ten chalcogenide cells, another k-point moved the value at 300 K by up to 4%, and the recommended 500 eV by about 1% at most. Leaving out the Born charges' forces lowered it by 2 to 6%. VASP's force constants, with our own sum, gave 7% more in one cell. Twice the atoms moved GeSe₂'s by −1 ± 3%.", "cautions": ["Some of these results are doubtful; see the notes after them."], "at_300_k_w_per_m_k": 0.184, "its_standard_error_over_the_cells": 0.006, "by_cell_at_300_k_w_per_m_k": {"1": 0.187, "2": 0.172, "3": 0.19, "4": 0.191, "5": 0.201, "6": 0.162}, "thermal_diffusivity_at_300_k_mm2_per_s": 0.139, "by_temperature_w_per_m_k": {"100 K": 0.169, "150 K": 0.178, "200 K": 0.181, "250 K": 0.183, "300 K": 0.184, "400 K": 0.185, "500 K": 0.185, "600 K": 0.185}, "notes_on_the_results": {"cautions": ["In cells 4 and 5, some interpolated modes away from Γ are imaginary, and are left out."]}}, "minimum_thermal_conductivity": {"method": "Cahill and Pohl's formula, for comparison, with the speeds of sound from Voigt's averages of VASP's r²SCAN+rVV10 elastic constants. For those a learned potential proposed how the ions follow a strain.", "known_error": "It reads high. For about 35 chalcogenides, the value at 300 K was a median 1.3 times the measured one, and 1.1 to 2.1 for eight in ten. Such cells' Young's moduli average about 14% under the measured ones, so the speeds are probably a little low.", "longitudinal_and_transverse_speeds_km_per_s": [2.48, 1.34], "at_300_k_w_per_m_k": 0.29, "at_high_temperature_w_per_m_k": 0.29}, "thermodynamics": {"method": "Our harmonic sums over the same r²SCAN+rVV10 modes of our DFT code, at constant volume.", "known_error": "They weren't checked against measurements. They leave out anharmonicity, expansion, the glass transition and the configurational entropy.", "heat_capacity_j_per_g_k": {"100 K": 0.19, "150 K": 0.213, "200 K": 0.223, "250 K": 0.228, "300 K": 0.23, "400 K": 0.233, "500 K": 0.234, "600 K": 0.235}, "vibrational_entropy_at_300_k_j_per_k_and_mole_of_atoms": 46.7, "zero_point_energy_mev_per_atom": 19.8}, "vibrations": {"method": "Our sums over the same harmonic r²SCAN+rVV10 modes and Allen–Feldman diffusivities of our DFT code, with the cells pooled. A participation ratio is 1 where all atoms share a mode's energy equally.", "known_error": "They weren't checked against measurements. In four cells of various glasses, VASP's wavenumbers agreed within about 5 cm⁻¹ (root mean square). So small a cell describes the lowest band poorly, and overstates a localised mode's participation ratio.", "columns": ["per cent of the modes", "their mean diffusivity in mm²/s", "per cent of the conductivity at 300 K", "their mean participation ratio at Γ"], "by_wavenumber_per_cm": {"0 to 20": [2.6, 0.546, 10.4, 0.39], "20 to 40": [10.0, 0.316, 23.4, 0.52], "40 to 60": [14.7, 0.218, 23.5, 0.5], "60 to 80": [13.7, 0.173, 17.4, 0.49], "80 to 100": [10.7, 0.125, 9.8, 0.39], "100 to 120": [6.5, 0.078, 3.7, 0.24], "120 to 140": [7.9, 0.053, 3.0, 0.22], "140 to 160": [12.0, 0.048, 4.1, 0.24], "160 to 180": [9.5, 0.04, 2.6, 0.2], "180 to 200": [7.2, 0.033, 1.7, 0.15], "200 to 220": [4.9, 0.017, 0.6, 0.09], "220 to 240": [0.4, 0.002, 0.0, 0.03]}}, "notes_on_the_results": {"remarks": ["3 of the 6 melts showed Bragg peaks at first, and ended amorphous only when cooled again, faster."]}, "run_times": ["r²SCAN+rVV10 relaxation, perturbation theory and Allen–Feldman sums in our DFT code, 6 runs (98 to 102 atoms): 890 to 1,167 s each on 16 vCPUs (AMD EPYC)."]}